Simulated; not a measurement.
{"formula": "AlSb", "crystal": "AlSb", "space_group": "F-43m", "property": "how much a point defect lowers the lattice thermal conductivity", "of": {"defect": "Be on Al's site", "site": "4a (0, 0, 0)", "charge": -1, "unpaired_electrons": 0, "guest's_distance_from_that_site_in_r²SCAN_Å": 0.0, "masses_amu": {"Be": 9.0, "Al": 27.0}, "1e20_per_cm3_as_percent_of_the_atoms": 0.3}, "series": ["Defects on Al's site in AlSb, at a charge of −1, as scatterers of heat", "Be on Al's site in AlSb, at each charge, as a scatterer of heat", "Be on Al's site in different crystals, at a charge of −1, as a scatterer of heat"], "method": {"programs": "VASP 6.6.1 for the forces, phono3py 4.13 for three-phonon scattering and the Boltzmann equation, FourPhonon 1.3 for four-phonon scattering, and our own scripts for the sum over the three lowest branches, isotope scattering (by Tamura's formula), relaxations, force constants and T-matrix", "steps": ["The defect's spin and starting structure were taken from a separate search of ours in VASP, among several structures. By that search's energies in r²SCAN+rVV10, set against HSE06's band edges, this is its stable charge for Fermi levels from 0.05 to 1.76 eV above the valence-band top, in a gap of 1.76 eV.", "It was relaxed in r²SCAN in supercells of 64 and 216 sites, and from r²SCAN's structure in HSE06 and in PBEsol in 64, each at that method's own lattice constants, in a uniform background charge. Since one k-point can distort a defect in the small supercell, r²SCAN relaxed it there with 4 symmetric ones, and the force that one alone then leaves was taken out of the other two methods' relaxations. Its distances and stretching constants are given for the large supercell in r²SCAN, and for the small one in the other two.", "In each of those, force constants were calculated for the guest and its first neighbours, and for any far-moved or spin-bearing atoms and their neighbours, by moves of ±0.02 Å, with symmetry used for equivalent atoms. In r²SCAN's small supercell that was done for the nearest 17 atoms, out to about the second neighbours, and every method takes the outer ones' part from there. HSE06 and PBEsol take the change from the small supercell to the large one from r²SCAN. Further out, to about 12 Å, the change in the force constants comes from the defect's strain and the pure crystal's third-order constants.", "Each phonon's rate of scattering is the T-matrix's, which holds to all orders for one defect in an endless crystal (after Mingo and others, 2010). It's averaged over the defect's orientations, multiplied by the concentration, and added to the phonon's other rates. A rate that is given for a frequency is a weighted mean over the phonons within about 12% of it, each scaled to it as the fourth power (or within about 20% and as the square, for the pure crystal's). So near a sharp resonance it can be far from the rate at that very frequency. Mass and bonds interfere, so their separate parts don't add up to the whole. A resonance here is a frequency at which one scattering channel's phase shift rises through an odd multiple of π/2, where that channel scatters as strongly as it can. It may be sharp or very broad, and is counted only if the shift goes on by at least 0.1π before it falls back. The shifts are found with the crystal's spectrum smoothed over about 0.2% of its highest frequency, so a resonance that needs a sharper feature of that spectrum, such as a flat band's edge, isn't counted. In 200 tests on coarser grids of frequencies and wavevectors, 96% gave the same result within 3%. In the others the lowest resonance moved by up to 60%, or was found on only one grid.", "The pure crystal was relaxed in each method, at 0 K and with no thermal expansion. HSE06's was relaxed in r²SCAN with the hybrid's change in the forces and stress added, as found in a supercell of 64 atoms.", "Its harmonic force constants come from moving each atom by ±0.02 Å, in r²SCAN in a supercell of 216 atoms. HSE06's and PBEsol's are those, plus the method's own difference from r²SCAN in 64 atoms. Each supercell has one k-point, away from Γ, and a cutoff of 420 eV. The dipoles' long-range part has VASP's Born charges in PBEsol, and the electronic permittivity in r²SCAN from our DFT code. It's multiplied by 1.05 in HSE06 and 0.91 in PBEsol, as fitted to their distant force constants.", "Its third- and fourth-order constants were fitted to the forces in small, randomly shaken supercells, in r²SCAN and in PBEsol. HSE06 has no fit of its own. It takes r²SCAN's, with the third order multiplied by 1.04, the ratio of the two methods' cubic forces in one shaken supercell.", "The conductivity is the lattice's alone, with three-phonon, four-phonon and natural isotope scattering, and is a mean over directions unless one is named. Relaxation times were summed over a mesh of 29,791 wavevectors, except in the three lowest branches, which our own script summed over 6,000 distinct ones that crowd towards Γ. There the three- and four-phonon rates are interpolated, with the three-phonon ones near Γ calculated on meshes two and four times as fine. For longer waves than were calculated, both are taken to fall as the square of the frequency. What the full solution of the Boltzmann equation adds to the relaxation times' result was taken from a mesh of 9,261 wavevectors, and the tunnelling between branches was added."], "known_error": "This method missed our pass mark against measurements at 300 K. For 11 impurities that give few free carriers, r²SCAN's added thermal resistivity is typically off by a factor of 1.6, either way, where the mark was 1.5. The worst three are off by 2.5 to 3, and the conductivity itself typically by 22%. Of 21 pairs of their samples that differ clearly, 15 are in the right order. A twelfth impurity gave no result. It's much worse for dopants that give free carriers. For five in Si, 3C-SiC and GaN, the measured added resistivity is typically four times r²SCAN's, and can be far more, probably because the carriers' own scattering is left out. So these values aren't those of a crystal with that many free carriers. The change in the force constants is cut off beyond the nearest atoms, in every method alike. Against r²SCAN's own forces for a frozen sound wave, on ten dopants, that put the bonds' part of the scattering off by about 10% in the middle of the acoustic band, and by a typical factor of 1.5 (2.7 at worst) at the lowest frequencies tested, either way. Against published calculations of 12 defects, r²SCAN's added resistivity is within 40% for nine. For three shallow dopants it's about two to four times smaller than theirs, which we haven't explained."}, "results": {"r²SCAN": {"mean_conductivity_at_300_K_without_free_carriers_W_per_m_K": {"pure": 62.6, "1e17 per cm³": 62.6, "1e18 per cm³": 62.3, "1e19 per cm³": 59.9, "1e20 per cm³": 46.9, "1e21 per cm³": 25.4}, "defects_per_cm3_that_lower_it_by": {"a tenth": 2.7e+19, "half": 5.1e+20}, "with_1e20_defects_per_cm3": {"fall_at_300_K_percent": 25, "added_thermal_resistivity_at_300_K_m_K_per_kW": 5.3, "conductivity_at_300_K_with_part_of_the_scattering_W_per_m_K": {"the change of mass alone": 58.3, "the change of the bonds alone": 51.8}, "other_conductivities_W_per_m_K": {"at 200 K": {"pure": 104, "with_defects": 69.8}, "at 400 K": {"pure": 42.9, "with_defects": 34.7}, "at 600 K": {"pure": 25.1, "with_defects": 22.2}, "with boundaries that limit free paths to 20 nm, at 300 K": {"pure": 6.33, "with_defects": 5.54}, "with boundaries that limit free paths to 100 nm, at 300 K": {"pure": 17.9, "with_defects": 14.3}, "with boundaries that limit free paths to 1000 nm, at 300 K": {"pure": 42.6, "with_defects": 31.2}}, "below_which_half_of_the_heat_is_carried_by_relaxation_times_at_300_K": {"frequency_THz": {"pure": 1.9}, "free_path_nm": {"pure": 350}}, "mean_scattering_rates_of_phonons_at_300_K_per_ns": {"0.5 THz": {"by_the_defects": 0.0037, "by_their_mass_alone": 0.0015, "by_their_bonds_alone": 0.0021, "in_the_pure_crystal": 1.5}, "1 THz": {"by_the_defects": 0.091, "by_their_mass_alone": 0.028, "by_their_bonds_alone": 0.056, "in_the_pure_crystal": 2.8}, "1.5 THz": {"by_the_defects": 1.1, "by_their_mass_alone": 0.25, "by_their_bonds_alone": 0.7, "in_the_pure_crystal": 8.6}, "2 THz": {"by_the_defects": 8.2, "by_their_mass_alone": 1.4, "by_their_bonds_alone": 5.8, "in_the_pure_crystal": 19}, "3 THz": {"by_the_defects": 18, "by_their_mass_alone": 2.3, "by_their_bonds_alone": 7.2, "in_the_pure_crystal": 14}}}, "lowest_resonance": "none up to 3.7 THz, below which over 90% of the pure crystal's heat is carried", "the_guest's_neighbours": [{"to": "4 Sb", "distance_Å": 2.5, "stretching_constant_eV_per_Å2": 3.3}], "Al's_neighbours_in_the_pure_crystal": [{"to": "4 Sb", "distance_Å": 2.68, "stretching_constant_eV_per_Å2": 5.0}], "principal_stiffnesses_against_moving_that_atom_alone_eV_per_Å2": {"Be": [5.7, 5.7, 5.7], "Al in the pure crystal": [8.2, 8.2, 8.2]}}, "PBEsol": {"mean_conductivity_at_300_K_without_free_carriers_W_per_m_K": {"pure": 40.7, "1e17 per cm³": 40.7, "1e18 per cm³": 40.6, "1e19 per cm³": 39.8, "1e20 per cm³": 34.2, "1e21 per cm³": 20.3}, "defects_per_cm3_that_lower_it_by": {"a tenth": 5.4e+19, "half": 9.9e+20}, "with_1e20_defects_per_cm3": {"fall_at_300_K_percent": 16, "added_thermal_resistivity_at_300_K_m_K_per_kW": 4.6, "conductivity_at_300_K_with_part_of_the_scattering_W_per_m_K": {"the change of mass alone": 39.3, "the change of the bonds alone": 36.1}, "other_conductivities_W_per_m_K": {"at 200 K": {"pure": 68.7, "with_defects": 53.4}, "at 400 K": {"pure": 28.0, "with_defects": 24.7}, "at 600 K": {"pure": 16.6, "with_defects": 15.4}, "with boundaries that limit free paths to 20 nm, at 300 K": {"pure": 5.02, "with_defects": 4.42}, "with boundaries that limit free paths to 100 nm, at 300 K": {"pure": 12.2, "with_defects": 10.1}, "with boundaries that limit free paths to 1000 nm, at 300 K": {"pure": 25.9, "with_defects": 21.0}}, "below_which_half_of_the_heat_is_carried_by_relaxation_times_at_300_K": {"frequency_THz": {"pure": 1.3}, "free_path_nm": {"pure": 400}}, "mean_scattering_rates_of_phonons_at_300_K_per_ns": {"0.5 THz": {"by_the_defects": 0.0067, "by_their_mass_alone": 0.0018, "by_their_bonds_alone": 0.0047, "in_the_pure_crystal": 1.7}, "1 THz": {"by_the_defects": 0.19, "by_their_mass_alone": 0.037, "by_their_bonds_alone": 0.13, "in_the_pure_crystal": 3.1}, "1.5 THz": {"by_the_defects": 3.7, "by_their_mass_alone": 0.49, "by_their_bonds_alone": 2.7, "in_the_pure_crystal": 17}, "2 THz": {"by_the_defects": 24, "by_their_mass_alone": 2.1, "by_their_bonds_alone": 18, "in_the_pure_crystal": 35}, "3 THz": {"by_the_defects": 24, "by_their_mass_alone": 1.2, "by_their_bonds_alone": 9.7, "in_the_pure_crystal": 35}}}, "lowest_resonance": "none up to 3.3 THz, below which over 90% of the pure crystal's heat is carried", "the_guest's_neighbours": [{"to": "4 Sb", "distance_Å": 2.48, "stretching_constant_eV_per_Å2": 3.6}], "Al's_neighbours_in_the_pure_crystal": [{"to": "4 Sb", "distance_Å": 2.67, "stretching_constant_eV_per_Å2": 5.0}], "principal_stiffnesses_against_moving_that_atom_alone_eV_per_Å2": {"Be": [6.1, 6.1, 6.1], "Al in the pure crystal": [7.9, 7.9, 7.9]}}}, "structure": {"host": {"cell_in_Å": {"r²SCAN": {"a": 6.184}, "PBEsol": {"a": 6.169}}, "sites_in_r²SCAN": [["Al", "4a", 0.0, 0.0, 0.0], ["Sb", "4c", 0.25, 0.25, 0.25]], "starting_structure": "a measured one from the Crystallography Open Database"}, "the_guest's_place_in_r²SCAN_as_fractions_of_the_cell": [0.0, 0.0, 0.0], "nearby_atoms_in_r²SCAN_in_Å_from_the_guest_with_x_along_a_and_y_in_the_plane_of_a_and_b": [["Be", 0.0, 0.0, 0.0], ["Sb", 1.44, 1.44, 1.44], ["Sb", -1.44, -1.44, 1.44], ["Sb", -1.44, 1.44, -1.44], ["Sb", 1.44, -1.44, -1.44], ["Al", 3.04, 3.04, 0.03], ["Al", -3.04, -3.04, 0.03], ["Al", -3.04, 0.03, -3.04], ["Al", -0.03, 3.04, -3.04], ["Al", 3.04, 0.03, 3.04], ["Al", -0.03, -3.04, 3.04], ["Al", 3.04, -3.04, -0.03], ["Al", 0.03, -3.04, -3.04], ["Al", 3.04, -0.03, -3.04], ["Al", -3.04, 3.04, -0.03], ["Al", -3.04, -0.03, 3.04], ["Al", 0.03, 3.04, 3.04]]}, "notes": {"on all the methods": ["These values are for this defect alone, spread at random, with no clusters or precipitates. The higher concentrations may be far more than the crystal can dissolve.", "A charged defect comes with free carriers or with other defects that balance its charge, and their own scattering is left out, as is any heat that carriers conduct. For a shallow dopant, the free carriers can scatter more than the dopant does.", "The charge's pull on the ions is included only within the supercell. In 16 tests in r²SCAN, carrying it on to 11 Å by Coulomb's law typically raised the added resistivity by about 10% (from −4 to +21%), so it's probably a little low here, unless other charges screen that pull. The rates at the lowest frequencies typically rose by half, and at most nearly threefold, while some others fell. In 56 more tests it moved the lowest resonance by over 10% in about a tenth, and at most by a factor of two.", "Spin–orbit coupling is left out.", "In r²SCAN, the added resistivity at 1e20 per cm³ changes by 0.59% without the finest mesh of wavevectors, by relaxation times, and by 8.7% if the second neighbours' own force constants come from the strain alone.", "The pure crystal's own force constants and scattering rates were calculated once beforehand, in 218 core-hours, which the runs below leave out.", "VASP prints its BRMIX warning once in a charged cell's first, rough run, since that starts from neutral atoms' density. That one is harmless."], "on r²SCAN": ["Left free, it lost some of the symmetry of r²SCAN's structure in the small supercell, but gained only 4 meV by that. The single k-point lacks that symmetry too and is the likely cause, so it was relaxed again with the symmetry held, and that is the structure used."]}, "run_times": ["r²SCAN relaxation in VASP, 7 runs (64 to 216 atoms): 882 to 1,818 s each on 32 vCPUs (AMD EPYC).", "r²SCAN relaxation in VASP (64 atoms): 63 s on 16 vCPUs (AMD EPYC).", "r²SCAN force constants in VASP (64 atoms): 676 s on 16 vCPUs (AMD EPYC).", "the change in the force constants, and the supercell's stability, 4 runs: 1 to 2 s each on 4 vCPUs (AMD EPYC, Intel Xeon).", "r²SCAN force constants in VASP, 2 runs (216 atoms): 1,365 to 1,652 s each on 32 vCPUs (AMD EPYC, Intel Xeon).", "the T-matrix, and the Boltzmann equation in phono3py, 3 runs: 286 to 423 s each on 16 vCPUs (AMD EPYC, Intel Xeon).", "the scattering's phase shifts, for any resonances, 3 runs: 66 to 76 s each on 16 vCPUs (AMD EPYC, Intel Xeon).", "HSE06 relaxation in VASP (64 atoms): 590 s on 16 vCPUs (AMD EPYC).", "HSE06 force constants in VASP (64 atoms): 1,632 s on 16 vCPUs (AMD EPYC).", "PBEsol relaxation in VASP (64 atoms): 116 s on 16 vCPUs (Intel Xeon).", "PBEsol force constants in VASP (64 atoms): 193 s on 16 vCPUs (AMD EPYC)."]}